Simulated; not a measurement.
{"formula": "Li6UO6", "space_group": "R-3m", "property": "Seebeck coefficient against doping and temperature", "of": {"carriers": "electrons"}, "method": {"name": "Boltzmann equation at a constant relaxation time, on HSE06's bands with spin–orbit coupling, as our own script fitted them to its levels and r²SCAN's", "program": "The DFT code and BoltzTraP2 26.3.1", "known_error": "In our only tests with gaps over 1 eV in r²SCAN, on three oxides and TiCoSb, whose gaps reach 2.2 eV, it fell short of all 14 measured coefficients, typically by a third."}, "notes": ["BoltzTraP2 interpolated the bands from 55 k-points that symmetry leaves distinct, and misses further points near the edges by about 1 meV.", "Each mass is that of one parabolic band with as many electrons and the same conductivity or Seebeck coefficient.", "The values without an axis are for grains of all orientations side by side.", "While one sign of carrier conducts, the coefficient depends on how the relaxation time changes with energy, and not on its length. The second set of values has scattering in proportion to the density of states, which in doped crystals missed measurements by more, nearly always falling short, and sometimes had the wrong sign.", "Doping only moves the Fermi level in the static crystal's bands, which is crude at 10²¹ per cm³. Phonon drag and polarons are left out, and whether the crystal can be so doped or so heated isn't calculated.", "The remaining notes are on the crystal's structure and ground state.", "Where empty 5f levels set the gap, that in r²SCAN can be far narrower than a hybrid functional's, and we haven't tested it against measurement.", "With spin–orbit coupling a gap in r²SCAN is usually too narrow, so it needn't be nearer the real one than the gap without."], "caution": "Some of these results are doubtful; see the notes after them.", "values": {"net_doping_per_cm3": [1e+18, 1e+19, 1e+20, 1e+21], "seebeck_coefficient_microvolt_per_K": {"300 K": [-805, -606, -408, -204], "600 K": [-814, -615, -416, -212], "900 K": [-816, -619, -420, -216]}, "seebeck_coefficient_with_scattering_by_density_of_states_microvolt_per_K": {"300 K": [-778, -580, -381, -179], "600 K": [-803, -605, -406, -202], "900 K": [-811, -615, -416, -212]}, "seebeck_coefficient_by_axis_microvolt_per_K": {"a": {"300 K": [-802, -604, -405, -201], "600 K": [-812, -613, -414, -210], "900 K": [-815, -618, -419, -215]}, "c": {"300 K": [-811, -613, -414, -211], "600 K": [-817, -619, -420, -216], "900 K": [-818, -621, -422, -218]}}, "conductivity_over_relaxation_time_1e18_per_ohm_m_s": {"300 K": [0.00011, 0.0011, 0.011, 0.1], "600 K": [5.4e-05, 0.00054, 0.0054, 0.05], "900 K": [3.6e-05, 0.00036, 0.0035, 0.033]}, "conductivity_over_relaxation_time_by_axis_1e18_per_ohm_m_s": {"a": {"300 K": [0.00012, 0.0012, 0.012, 0.11], "600 K": [5.6e-05, 0.00056, 0.0055, 0.051], "900 K": [3.6e-05, 0.00036, 0.0036, 0.033]}, "c": {"300 K": [0.00011, 0.001, 0.01, 0.096], "600 K": [5.2e-05, 0.00052, 0.0051, 0.048], "900 K": [3.4e-05, 0.00034, 0.0034, 0.032]}}, "fermi_level_above_the_conduction_band_bottom_eV": {"300 K": [-0.22, -0.16, -0.1, -0.04], "600 K": [-0.46, -0.35, -0.23, -0.1], "900 K": [-0.71, -0.53, -0.35, -0.17]}, "conductivity_mass_in_electron_masses": {"300 K": [250, 250, 250, 270], "600 K": [520, 520, 520, 570], "900 K": [790, 790, 800, 860]}, "seebeck_mass_in_electron_masses": {"300 K": [11, 11, 11, 10], "600 K": [6.0, 6.0, 5.9, 5.3], "900 K": [4.1, 4.1, 4.1, 3.7]}, "highest_power_factor_over_relaxation_time_1e10_W_per_m_K2_s": {"300 K": 0.43, "600 K": 0.22, "900 K": 0.15}, "doping_at_that_power_factor_per_cm3": {"300 K": 1e+21, "600 K": 1e+21, "900 K": 1e+21}, "seebeck_coefficient_at_that_power_factor_microvolt_per_K": {"300 K": -208, "600 K": -212, "900 K": -216}, "gap_of_these_bands_eV": 3.7}, "structure": {"cell": {"a": 8.368, "c": 7.353}, "sites": [["Li", "18f", 0.3551, 0, 0], ["U", "3a", 0, 0, 0], ["O", "18h", 0.1241, 0.8759, 0.1456]], "relaxed_in": "r²SCAN", "starting_structure": "a calculated one from the Materials Project"}, "ground_state": {"method": "r²SCAN", "program": "dft", "energy_above_hull_meV_per_atom": 0, "magnetic_order": "none"}, "notes_on_the_results": {"notes": ["The electrons are so heavy that they may hop rather than move in bands, which the calculation assumes.", "The bands are r²SCAN's, corrected by a fit to HSE06's own levels at 44 k-points. Near the edges the fit misses a point that is left out of it by about 1 meV, on average.", "The bands have a gap of 3.70 eV, against a gap of 2.03 eV in r²SCAN with spin–orbit coupling. HSE06 places f bands only roughly, so these results would be unreliable if the narrow f bands of U lay near a band edge, which this calculation doesn't tell.", "Within 0.3 eV of their bottom, the conduction bands have minima at the zone-boundary point k = (0, 1, 0.5) (one valley). Here k is in the reciprocal axes of the conventional cell. Valleys with a barrier of under 15 meV between them count as one.", "The electrons are so heavy that their band is probably the f band of U, so these values are unreliable.", "The highest power factor is sought among the dopings of 10¹⁷ to 10²¹ per cm³ that give the coefficient the carriers' own sign, and leave the Fermi level within 0.5 eV of the gap. At 600 and 900 K it is still rising at one of those limits."]}, "run_times": {"this_property": ["r²SCAN+SOC single point with band energies, 3 runs (13 atoms, 80 k-points): from 9 s (bands at 12 k-points) to 16 s (bands at 44 k-points) on 16 vCPUs (Intel Xeon), summing to 39 s.", "Gaussian-process model of a hybrid's correction to the bands, 3 runs: 1 s each on 4 vCPUs (AMD EPYC), summing to 3 s.", "HSE06+SOC single point with band energies, 2 runs (13 atoms, 54 k-points, light settings): 5.0 min (bands at 14 k-points) and 8.5 min (bands at 18 k-points) on 16 vCPUs (Intel Xeon).", "BoltzTraP2, band interpolation and Boltzmann transport (13 atoms, 9 bands, 55 irreducible k-points): 3 s on 4 vCPUs (AMD EPYC).", "BoltzTraP2, band interpolation and search for valleys (13 atoms, 9 bands, 55 irreducible k-points): 2 s on 4 vCPUs (AMD EPYC).", "Together these used 3.8 vCPU-hours."]}}